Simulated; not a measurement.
{"formula": "Sc5HfIn2", "space_group": "Pbam", "property": "electric field gradients and quadrupole couplings", "method": {"name": "r²SCAN", "program": "dft", "known_error": "In our tests on 74 crystals, none a known magnet or with a U, 83 quadrupole couplings lay typically 10% from the measured ones, but small ones can be far off, and in four salts with nearly degenerate d orbitals Fe's Mössbauer splittings were mostly 1.6 to 3 times too large."}, "notes": ["The gradients are for atoms at rest. Vzz is the tensor's principal value of largest size. A coupling is the size of eQVzz/h, for the isotope's tabulated quadrupole moment Q (Stone, IAEA, INDC(NDS)-0833, 2021). A site's number counts its element's sites in the structure's order.", "Spin–orbit coupling is left out, which can move the gradients at and beside Hf and In. In our tests it moved some heavy elements' by next to nothing, and Bi's in Bi₂Se₃ by over half.", "The gradients are those of the magnetic state, whose order, uneven filling of the orbitals or slight distortion can give a site a gradient or an asymmetry that the structure's symmetry forbids. Where it makes a site's atoms differ, the largest is given. An NQR line leaves out the hyperfine field of that order, which would split it.", "The remaining notes are on the crystal's structure and ground state.", "r²SCAN can give a metal moments that are too large, or that the real one lacks, and can choose the wrong order."], "caution": "Some of these results are doubtful; see the notes after them.", "structure": {"cell": {"a": 6.38, "b": 12.761, "c": 4.495}, "sites": [["Sc", "2a", 0, 0, 0], ["Sc", "4g", -0.0024, 0.251, 0], ["Sc", "4h", 0.2474, 0.6229, 0.5], ["Hf", "2c", 0, 0.5, 0], ["In", "4h", 0.2506, 0.875, 0.5]], "relaxed_in": "r²SCAN", "starting_structure": "a calculated one from the Alexandria database"}, "values": {"sites": {"Sc1": {"Vzz_1e21_V_per_m2": -1.84, "asymmetry": 0.34, "isotope": "45Sc", "quadrupole_coupling_size_MHz": 9.8, "highest_NQR_line_MHz": 2.07}, "Sc2": {"Vzz_1e21_V_per_m2": -1.58, "asymmetry": 0.21, "isotope": "45Sc", "quadrupole_coupling_size_MHz": 8.38, "highest_NQR_line_MHz": 1.79}, "Sc3": {"Vzz_1e21_V_per_m2": -1.58, "asymmetry": 0.54, "isotope": "45Sc", "quadrupole_coupling_size_MHz": 8.43, "highest_NQR_line_MHz": 1.75}, "Hf": {"Vzz_1e21_V_per_m2": -10.3, "asymmetry": 0.3, "isotope": "177Hf", "quadrupole_coupling_size_MHz": 842, "highest_NQR_line_MHz": 179}, "In": {"Vzz_1e21_V_per_m2": 0.34, "asymmetry": 0.03, "Vzz_axis": "at 45° to its shortest bond (to Sc)", "isotope": "115In", "quadrupole_coupling_size_MHz": 6.32, "highest_NQR_line_MHz": 1.05}}}, "ground_state": {"method": "r²SCAN", "program": "dft", "energy_above_hull_meV_per_atom": 63, "magnetic_order": "ferromagnetic"}, "notes_on_the_results": {"notes": ["Among the atoms of In, Vzz lies along 2 different directions.", "By Löwdin's projections, In's p orbital along the axis of Vzz holds 1.00 electrons, and the two across it 0.99 each on average. These counts move charge from anions to cations, so they compare only between sites with like neighbours, and to about 0.03 electron. In our tests an imbalance of under 0.2 electron followed the gradient poorly.", "At Sc1, Sc2, Sc3 and Hf, a coarser mesh of k-points may change the gradient by up to a quarter, or by 0.04 × 10²¹ V/m² where it is small."]}, "run_times": {"this_property": ["r²SCAN single point with electric field gradients, 2 runs (16 atoms, spin-polarised): 63 s (240 k-points) and 2.0 min (512 k-points) on 16 vCPUs.", "r²SCAN single point (16 atoms, 240 k-points, spin-polarised): 81 s on 16 vCPUs (Intel Xeon).", "Together these used 71 vCPU-minutes."]}}